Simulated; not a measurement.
{"material": "Mg2Au", "space_group": "Pnma (62)", "method": "Plane-wave PAW DFT in our DFT code, on a perfect, fully ordered crystal, which may really be disordered, or stable only at another pressure or temperature. The main method, r²SCAN, relaxed it at 0 K within its space group, and searched its primitive cell for a lower electronic or magnetic state. Its Fermi surface is in r²SCAN, PBEsol, LAK (the meta-GGA of Lebeda, Aschebrock and Kümmel), HSE06 and r²SCAN with spin–orbit coupling, all from that structure and any moments, with no further search. Spin–orbit coupling is left out unless it's named. The interpolated bands were cut into sheets at a row of energies, for a thermal mean at 295 K, and Chambers's formula was summed over the electrons' semiclassical orbits on them, without magnetic breakdown. Except in any section on phonons, the scattering isn't calculated. Every state is assumed to have either the same mean free path λ or the same relaxation time, whose size then cancels from the weak-field Hall coefficient. In r²SCAN, PBEsol, LAK, HSE06 and r²SCAN with spin–orbit coupling the sheets are the program's coarser ones, since the run with the usual ones failed. The Hall tensors for assumed scattering in r²SCAN, PBEsol, LAK, HSE06 and r²SCAN with spin–orbit coupling, at 295 K, and any bands' parts of them, come instead from further runs, in which our own code summed the weak-field limit of Chambers's formula over the sheets' triangles, with no orbits. Those sheets were cut at the usual accuracy, though in PBEsol, LAK, HSE06 and r²SCAN with spin–orbit coupling without the program's optional refinement.", "definitions": "The Hall tensor R is that of E = (R B) × J, and is negative for electrons. Its mean is a third of its trace. The Hall density is 1/|eR|, from that mean, and counts the carriers only for a single round pocket. ρλ is the resistivity times an equal path, and its mean is that of the mean conductivity. The Hall mobility is the size of the mean R over the mean resistivity, so in an anisotropic metal it mixes directions. It's left out where the anisotropy is extreme, or puts it above the mobility for every choice of axes. The ballistic conductance is per area of the named plane. x lies along a, y in the plane of a and b, and z at right angles to both.", "tests": "Our tests, as shares of a Hall tensor's largest component (or of 0.5e-10 m³/C, if that is more), for assumed scattering: in the main method, finer meshes and sheets moved about 4,000 metals' tensors at 0 K by a median 0.3%, about one in 100 by over 10%, and the worst by 56%. Our own sum over the triangles stands in for the orbits where the usual sheets failed, where ρλ differs over tenfold between directions, or where the tensors at 0 and 295 K lie very far apart. In PBEsol, VASP with BoltzTraP2 repeated 131 cells of up to 8 atoms within a median 2.5% for equal paths and 5% for equal times, though a tenth were over about 20% off, and the worst 73%. The finer settings moved the mean transverse magnetoresistance at 100 T nm by a median 0.3% of itself and up to 20%, where it's over 0.001%. HSE06's k-mesh is twice as coarse as the others', and neither it nor the phonons' meshes were tested.", "lab_check": "Our Hall coefficients missed their lab check, which was fixed beforehand for equal paths. In 15 nonmagnetic compounds at room temperature, two of them silicides and none an aluminide, the main method's differed from the measured ones by a median 59%, with one sign wrong, and 5 of 14 elements' signs were wrong too. For equal times the compounds' differed by 57%, with no sign wrong. With the phonons' own scattering they differed by 39%, with no sign wrong, in the 14 that gave a value. Most of the measurements are of films or were read off figures, and three doubtful ones were left out. Other studies of three of our worst misses, which we looked for only afterwards, differ from those used by up to tenfold and lie nearer to ours, so these figures may overstate our errors up to twofold.", "series": ["The Au–Mg system: Hall coefficients", "Crystals in Pnma with 4 Au and 4+4 X in the primitive cell: Hall coefficients", "Crystals in Pnma with 4+4 Mg and 4 X in the primitive cell: Hall coefficients"], "doubts": ["Some of these results are doubtful; see the notes after them."], "with_the_phonons'_scattering": "Its phonons weren't calculated, so its stability is unchecked too.", "Hall_coefficient_at_295_K_for_assumed_scattering_1e-10_m3_C": {"r²SCAN": {"equal_mean_free_paths": {"field along a": 0.174, "field along b": -0.216, "field along c": 1.19, "mean": 0.384}, "equal_relaxation_times": {"field along a": 0.253, "field along b": 0.446, "field along c": 1.08, "mean": 0.592}}, "PBEsol": {"equal_mean_free_paths": {"field along a": 0.32, "field along b": -0.378, "field along c": 1.34, "mean": 0.428}, "equal_relaxation_times": {"field along a": 0.292, "field along b": 0.386, "field along c": 1.16, "mean": 0.612}}, "LAK": {"equal_mean_free_paths": {"field along a": 0.184, "field along b": -0.26, "field along c": 1.26, "mean": 0.394}, "equal_relaxation_times": {"field along a": 0.236, "field along b": 0.377, "field along c": 1.09, "mean": 0.568}}, "HSE06": {"equal_mean_free_paths": {"field along a": 0.179, "field along b": -0.069, "field along c": 1.02, "mean": 0.377}, "equal_relaxation_times": {"field along a": 0.147, "field along b": 0.422, "field along c": 0.897, "mean": 0.489}}, "r²SCAN with spin–orbit coupling": {"equal_mean_free_paths": {"field along a": 0.791, "field along b": 0.035, "field along c": 1.62, "mean": 0.816}, "equal_relaxation_times": {"field along a": 0.514, "field along b": 0.495, "field along c": 1.31, "mean": 0.773}}}, "its_mean_for_equal_paths": {"sign": "All 5 methods with a value have it positive, though they share that assumption.", "range_across_methods_1e-10_m3_C": 0.439, "as_percent_of_their_mean_size": 91.0}, "from_that_mean": {"r²SCAN": {"sign": "as of holes", "Hall_density_1e22_per_cm3": 16.3, "Hall_density_per_atom": 3.08, "Hall_mobility_for_each_nm_of_path_cm2_V_s": 0.357}, "PBEsol": {"sign": "as of holes", "Hall_density_1e22_per_cm3": 14.6, "Hall_density_per_atom": 2.76, "Hall_mobility_for_each_nm_of_path_cm2_V_s": 0.402}, "LAK": {"sign": "as of holes", "Hall_density_1e22_per_cm3": 15.9, "Hall_density_per_atom": 3.0, "Hall_mobility_for_each_nm_of_path_cm2_V_s": 0.365}, "HSE06": {"sign": "as of holes", "Hall_density_1e22_per_cm3": 16.5, "Hall_density_per_atom": 3.13, "Hall_mobility_for_each_nm_of_path_cm2_V_s": 0.355}, "r²SCAN with spin–orbit coupling": {"sign": "as of holes", "Hall_density_1e22_per_cm3": 7.65, "Hall_density_per_atom": 1.45, "Hall_mobility_for_each_nm_of_path_cm2_V_s": 0.713}}, "by_band_in_r²SCAN_for_equal_paths": {"about": "The bands near the Fermi level, upwards in energy, but for those with next to no part. Two that a screw axis sticks together on a face of the zone count as one.", "bands": [{"percent_of_the_conductivity": 10.0, "part_of_the_mean_Hall_coefficient_1e-10_m3_C": 0.802}, {"percent_of_the_conductivity": 33.4, "part_of_the_mean_Hall_coefficient_1e-10_m3_C": 0.952}, {"percent_of_the_conductivity": 56.6, "part_of_the_mean_Hall_coefficient_1e-10_m3_C": -1.37}]}, "magnetoresistance": {"about": "The rise of the resistivity in a field, in % and to no finer than 0.001, for equal paths. It depends only on the field times the path. A mean is over fields and currents along x, y and z. These values have no lab check.", "transverse_mean": {"r²SCAN": {"100 T nm": 4.0, "1000 T nm": 67.0}, "PBEsol": {"100 T nm": 4.1, "1000 T nm": 68.0}, "LAK": {"100 T nm": 4.0, "1000 T nm": 66.0}, "HSE06": {"100 T nm": 4.1, "1000 T nm": 67.0}, "r²SCAN with spin–orbit coupling": {"100 T nm": 4.5, "1000 T nm": 80.0}}, "longitudinal_mean": {"r²SCAN": {"100 T nm": 2.4, "1000 T nm": 34.0}, "PBEsol": {"100 T nm": 2.4, "1000 T nm": 34.0}, "LAK": {"100 T nm": 2.3, "1000 T nm": 33.0}, "HSE06": {"100 T nm": 2.4, "1000 T nm": 35.0}, "r²SCAN with spin–orbit coupling": {"100 T nm": 1.9, "1000 T nm": 24.0}}, "in_r²SCAN_at_100_T_nm": {"field along x": {"current along x": 2.5, "current along y": 3.0, "current along z": 4.8}, "field along y": {"current along x": 5.0, "current along y": 1.7, "current along z": 4.3}, "field along z": {"current along x": 4.3, "current along y": 2.8, "current along z": 2.8}}}, "Fermi_surface": {"r²SCAN": {"rho_lambda_1e-16_ohm_m2": {"along a": 12.0, "along b": 10.1, "along c": 10.3, "mean": 10.8}, "mean_speed_1e5_m_s": 10.9, "ballistic_conductance_1e15_S_m2": {"(001)": 0.711, "(100)": 0.656, "(010)": 0.693, "(110)": 0.713, "(101)": 0.652, "(011)": 0.715, "(111)": 0.711}}, "PBEsol": {"rho_lambda_1e-16_ohm_m2": {"along a": 12.0, "along b": 10.0, "along c": 10.2, "mean": 10.7}, "mean_speed_1e5_m_s": 10.4, "ballistic_conductance_1e15_S_m2": {"(001)": 0.716, "(100)": 0.662, "(010)": 0.696, "(110)": 0.719, "(101)": 0.658, "(011)": 0.723, "(111)": 0.718}}, "LAK": {"rho_lambda_1e-16_ohm_m2": {"along a": 12.1, "along b": 10.1, "along c": 10.3, "mean": 10.8}, "mean_speed_1e5_m_s": 11.2, "ballistic_conductance_1e15_S_m2": {"(001)": 0.71, "(100)": 0.651, "(010)": 0.693, "(110)": 0.711, "(101)": 0.649, "(011)": 0.716, "(111)": 0.71}}, "HSE06": {"rho_lambda_1e-16_ohm_m2": {"along a": 11.8, "along b": 10.1, "along c": 10.1, "mean": 10.6}, "mean_speed_1e5_m_s": 12.0, "ballistic_conductance_1e15_S_m2": {"(001)": 0.725, "(100)": 0.669, "(010)": 0.695, "(110)": 0.72, "(101)": 0.662, "(011)": 0.723, "(111)": 0.72}}, "r²SCAN with spin–orbit coupling": {"rho_lambda_1e-16_ohm_m2": {"along a": 12.8, "along b": 10.7, "along c": 11.1, "mean": 11.5}, "mean_speed_1e5_m_s": 10.2, "ballistic_conductance_1e15_S_m2": {"(001)": 0.66, "(100)": 0.615, "(010)": 0.651, "(110)": 0.673, "(101)": 0.608, "(011)": 0.674, "(111)": 0.67}}}, "at_0_K": {"Hall_coefficient_1e-10_m3_C": {"r²SCAN": {"equal_mean_free_paths": {"field along a": 0.189, "field along b": 0.027, "field along c": 1.3, "mean": 0.505}, "equal_relaxation_times": {"field along a": 0.2, "field along b": 0.473, "field along c": 1.07, "mean": 0.581}}}, "largest_change_of_a_component_with_finer_meshes_and_sheets_in_r²SCAN": {"equal_mean_free_paths": {"1e-10_m3_C": 0.001, "percent_of_the_largest_component": 0.1}, "equal_relaxation_times": {"1e-10_m3_C": 0.002, "percent_of_the_largest_component": 0.2}}}, "copper_calculated_likewise": {"Hall_coefficient_at_295_K_1e-10_m3_C": {"with_the_phonons'_scattering": {"r²SCAN": -0.399, "PBEsol": -0.389, "RPBE": -0.477}, "equal_mean_free_paths": {"r²SCAN": -0.357, "PBEsol": -0.358, "LAK": -0.35, "HSE06": -0.375}, "equal_relaxation_times": {"r²SCAN": -0.452, "PBEsol": -0.453, "LAK": -0.444, "HSE06": -0.472}}, "transverse_magnetoresistance_at_100_T_nm_percent": {"r²SCAN": 0.027, "PBEsol": 0.027, "LAK": 0.027, "HSE06": 0.028}}, "structure_in_r²SCAN": {"conventional_cell": {"lengths_A": [6.0365, 4.4731, 8.4091], "angles_deg": [90.0, 90.0, 90.0]}, "primitive_vectors_A": [[6.0365, 0.0, 0.0], [0.0, 4.4731, 0.0], [0.0, 0.0, 8.4091]], "fractional_sites": [["Mg", 0.0387, 0.25, 0.2022], ["Mg", 0.4613, 0.75, 0.7022], ["Mg", 0.9613, 0.75, 0.7978], ["Mg", 0.5387, 0.25, 0.2978], ["Mg", 0.1742, 0.25, 0.5624], ["Mg", 0.3258, 0.75, 0.0624], ["Mg", 0.8258, 0.75, 0.4376], ["Mg", 0.6742, 0.25, 0.9376], ["Au", 0.2254, 0.25, 0.8851], ["Au", 0.2746, 0.75, 0.3851], ["Au", 0.7746, 0.75, 0.1149], ["Au", 0.7254, 0.25, 0.6149]]}, "notes_on_the_results": {"doubts": ["For a field along at least one axis, the Hall coefficient's sign depends on the scattering.", "In r²SCAN its bands' parts of the mean Hall coefficient for equal paths nearly cancel, so unequal scattering could change even its sign."]}, "run_times": ["r²SCAN relaxation of the crystal, with a search for lower electronic states, in our DFT code (12 atoms): 122 s on 32 vCPUs (AMD EPYC).", "r²SCAN Fermi sheets at 295 K, with their orbits in a magnetic field, in our DFT code, in which at least one calculation stopped for want of memory: 216 s on 16 vCPUs (Intel Xeon).", "r²SCAN Fermi sheets at 295 K, with their orbits in a magnetic field, in our DFT code (12 atoms): 211 s on 16 vCPUs (Intel Xeon).", "r²SCAN Fermi sheets at 0 K, with their orbits in a magnetic field, in our DFT code, 2 runs (12 atoms): 78 to 100 s each on 16 vCPUs (AMD EPYC, Intel Xeon).", "PBEsol Fermi sheets at 295 K, with their orbits in a magnetic field, in our DFT code, in which at least one calculation stopped for want of memory: 96 s on 16 vCPUs (Intel Xeon).", "PBEsol Fermi sheets at 295 K, with their orbits in a magnetic field, in our DFT code (12 atoms): 107 s on 16 vCPUs (AMD EPYC 9755).", "LAK Fermi sheets at 295 K, with their orbits in a magnetic field, in our DFT code, in which at least one calculation stopped for want of memory: 127 s on 16 vCPUs (Intel Xeon).", "LAK Fermi sheets at 295 K, with their orbits in a magnetic field, in our DFT code (12 atoms): 129 s on 16 vCPUs (Intel Xeon).", "HSE06 Fermi sheets at 295 K, with their orbits in a magnetic field, in our DFT code, in which at least one calculation stopped for want of memory: 322 s on 16 vCPUs (Intel Xeon).", "HSE06 Fermi sheets at 295 K, with their orbits in a magnetic field, in our DFT code (12 atoms): 252 s on 16 vCPUs (Intel Xeon).", "r²SCAN with spin–orbit coupling Fermi sheets at 295 K, with their orbits in a magnetic field, in our DFT code, in which at least one calculation stopped for want of memory: 151 s on 16 vCPUs (AMD EPYC).", "r²SCAN with spin–orbit coupling Fermi sheets at 295 K, with their orbits in a magnetic field, in our DFT code (12 atoms): 96 s on 16 vCPUs (AMD EPYC).", "r²SCAN Fermi sheets at 295 K, for the sum over their triangles, in our DFT code (12 atoms): 778 s on 16 vCPUs (AMD EPYC).", "PBEsol Fermi sheets at 295 K, for the sum over their triangles, in our DFT code (12 atoms): 107 s on 16 vCPUs (Intel Xeon).", "LAK Fermi sheets at 295 K, for the sum over their triangles, in our DFT code (12 atoms): 92 s on 16 vCPUs (AMD EPYC).", "HSE06 Fermi sheets at 295 K, for the sum over their triangles, in our DFT code (12 atoms): 135 s on 16 vCPUs (AMD EPYC).", "r²SCAN with spin–orbit coupling Fermi sheets at 295 K, for the sum over their triangles, in our DFT code, in which at least one calculation stopped for want of memory: 202 s on 16 vCPUs (Intel Xeon).", "r²SCAN with spin–orbit coupling Fermi sheets at 295 K, for the sum over their triangles, in our DFT code (12 atoms): 93 s on 32 vCPUs (AMD EPYC)."]}